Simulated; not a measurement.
{"formula": "K3Sb", "space_group": "P6_3/mmc", "property": "phonon spectrum", "method": {"name": "harmonic phonons by finite displacements in r²SCAN+rVV10", "program": "Our DFT code for the forces and phonopy 4.13 for the interpolation, with our own scripts for the force constants and sums", "known_error": "In our tests of r²SCAN, 11 of 136 crystals with a measured structure had an imaginary mode, and in 7 crystals whose lowest mode was at 20i to 73i cm⁻¹, VASP's lay within 9 cm⁻¹ of it."}, "notes": ["The LO–TO splitting is from Born charges and ε∞ found by perturbation theory in our DFT code with r²SCAN.", "The optical frequencies at Γ are without the shift of the longitudinal modes.", "The zone's boundary is listed only where a wave doubles the cell.", "A negative frequency is an imaginary one.", "The values leave out spin–orbit coupling.", "The remaining notes are on the crystal's structure and ground state.", "Without spin–orbit coupling, a narrow gap in r²SCAN+rVV10 of a compound of Sb, Te, Hg or Tl can be too wide as well as too narrow.", "With spin–orbit coupling a gap in r²SCAN+rVV10 is usually too narrow, so it needn't be nearer the real one than the gap without."], "caution": "Some of these results are doubtful; see the notes after them.", "values": {"has_imaginary_modes": true, "most_imaginary_frequency_cm-1": -16, "most_imaginary_at": "K", "highest_frequency_cm-1": 147, "optical_frequencies_at_gamma_cm-1": [38, 38, 50, 55, 61, 61, 80, 80, 83, 89, 89, 96, 96, 102, 107, 130, 136, 138, 138, 138, 138], "highest_longitudinal_frequency_at_gamma_cm-1": 147, "frequencies_at_zone_boundary_cm-1": {"M": [21, 25, 41, 45, 49, 52, 55, 59, 69, 77, 78, 85, 94, 95, 97, 98, 106, 111, 113, 128, 139, 139, 143, 147], "A": [23, 23, 23, 23, 47, 47, 71, 71, 71, 71, 71, 71, 93, 93, 93, 93, 104, 104, 138, 138, 138, 138, 140, 140], "L": [28, 28, 47, 47, 56, 56, 57, 57, 68, 68, 79, 79, 94, 94, 94, 94, 106, 106, 122, 122, 141, 141, 146, 146]}, "dispersion_cm-1": {"(ζ, 0, 0)": {"ζ = 0": [0, 0, 0, 38, 38, 50, 55, 61, 61, 80, 83, 89, 89, 96, 96, 100, 102, 107, 130, 136, 138, 138, 138, 147], "ζ = 1/8*": [13, 15, 28, 40, 44, 46, 48, 59, 63, 78, 84, 89, 90, 90, 95, 102, 102, 107, 129, 132, 138, 139, 142, 146], "ζ = 1/4*": [22, 29, 31, 43, 43, 53, 56, 61, 62, 72, 79, 82, 92, 95, 95, 102, 104, 109, 122, 131, 139, 141, 144, 145], "ζ = 3/8*": [19, 31, 39, 41, 46, 53, 58, 65, 71, 71, 78, 78, 94, 94, 98, 99, 106, 112, 115, 129, 139, 141, 142, 147], "ζ = 1/2": [21, 25, 41, 45, 49, 52, 55, 59, 69, 77, 78, 85, 94, 95, 97, 98, 106, 111, 113, 128, 139, 139, 143, 147]}, "(ζ, ζ, 0)": {"ζ = 0": [0, 0, 0, 38, 38, 50, 55, 61, 61, 80, 83, 89, 89, 96, 96, 100, 102, 107, 130, 136, 138, 138, 138, 147], "ζ = 1/6*": [27, 30, 34, 34, 49, 59, 60, 61, 61, 74, 76, 81, 86, 90, 100, 105, 106, 109, 122, 126, 141, 142, 143, 145], "ζ = 1/4*": [10, 31, 36, 48, 51, 59, 64, 65, 66, 74, 76, 77, 82, 85, 105, 106, 108, 111, 116, 122, 140, 141, 144, 146], "ζ = 1/3": [-16, 37, 42, 42, 57, 57, 62, 68, 76, 76, 78, 78, 78, 80, 106, 107, 107, 113, 118, 118, 138, 138, 146, 146], "ζ = 1/2": [21, 25, 41, 45, 49, 52, 55, 59, 69, 77, 78, 85, 94, 95, 97, 98, 106, 111, 113, 128, 139, 139, 143, 147]}, "(0, 0, ζ)": {"ζ = 0": [0, 0, 0, 38, 38, 55, 59, 61, 61, 80, 80, 83, 89, 89, 96, 96, 102, 127, 130, 136, 138, 138, 138, 138], "ζ = 1/8*": [6, 6, 14, 37, 37, 54, 60, 62, 62, 80, 80, 83, 89, 89, 96, 96, 100, 123, 134, 137, 138, 138, 138, 138], "ζ = 1/4*": [12, 12, 27, 33, 33, 53, 62, 65, 65, 77, 77, 82, 91, 91, 95, 95, 98, 117, 137, 138, 138, 138, 138, 138], "ζ = 3/8*": [17, 17, 28, 28, 38, 51, 65, 68, 68, 75, 75, 77, 92, 92, 94, 94, 99, 110, 138, 138, 138, 138, 139, 139], "ζ = 1/2": [23, 23, 23, 23, 47, 47, 71, 71, 71, 71, 71, 71, 93, 93, 93, 93, 104, 104, 138, 138, 138, 138, 140, 140]}}, "density_of_states": {"bin_width_cm-1": 10, "percent_of_modes": [0, 1, 5, 5, 7, 9, 10, 10, 6, 9, 9, 4, 6, 4, 14], "percent_imaginary": 0.2}, "mean_frequency_cm-1": null, "zero_point_energy_meV_per_atom": null, "vibrational_entropy_J_per_K_mol_atoms": null, "isochoric_heat_capacity_J_per_K_mol_atoms": null}, "structure": {"cell": {"a": 6.029, "c": 10.675}, "sites": [["K", "2b", 0, 0, 0.25], ["K", "4f", "1/3", "2/3", 0.5832], ["Sb", "2c", "1/3", "2/3", 0.25]], "relaxed_in": "r²SCAN+rVV10", "starting_structure": "a measured one from the Crystallography Open Database"}, "ground_state": {"method": "r²SCAN+rVV10", "program": "our DFT code", "energy_above_hull_meV_per_atom": 0, "magnetic_order": "none"}, "notes_on_the_results": {"notes": ["The force constants are from frozen waves at 4 distinct wavevectors, on a superlattice that is at least 12 Å across. One more wave was calculated, where the interpolation was imaginary.", "There are imaginary modes at 1 of the 5 wavevectors that were calculated. The lowest calculated mode is 16i cm⁻¹ at K. It has 100% of its kinetic energy on K. K moves furthest. So the crystal would probably distort at 0 K, unless zero-point motion prevents it. Heat can make such a structure stable, which harmonic phonons can't show.", "The sums over the modes don't count as values, since they need every mode to be real. With every imaginary mode, which is 0.2% of all, taken as a real one of the same size, the sums over the zone give a mean frequency of 86 cm⁻¹, a zero-point energy of 16.0 meV per atom, and at 298 K an entropy of 50.0 and a heat capacity of 24.5 J/(K·mol of atoms).", "The dispersion's lines are in the reciprocal axes of the conventional cell, and run from Γ up to the wave that doubles the primitive cell. A point with * is interpolated, which is least sure for the lowest branches, and can make a real mode imaginary. At ζ = 0 the longitudinal modes have their shift for that direction. A mode with * that lies below the lowest calculated one may be the interpolation's own error. Here the interpolation may well make the lowest modes too soft."]}, "run_times": {"this_property": ["Our DFT code, r²SCAN+rVV10 single point (8 atoms, 192 k-points): 16 s on 4 vCPUs (AMD EPYC).", "Our DFT code, r²SCAN+rVV10 single point, 20 runs: from 14 s (8 atoms, 192 k-points) to 56 s (24 atoms, 4×4×4 k-mesh) on 16 vCPUs (AMD EPYC), summing to 11 min.", "Our DFT code, r²SCAN DFPT permittivity and Born charges with their ground state (8 atoms, 75 k-points, 320-point k-mesh for the density and further k-points of its own for the field's response): 32 s on 16 vCPUs (AMD EPYC).", "phonopy, phonon spectrum and thermal properties from given force constants (8 atoms): 2 s on 4 vCPUs (AMD EPYC).", "phonopy, phonon density of states from given force constants (8 atoms): 2 s on 4 vCPUs (AMD EPYC).", "phonopy, phonon dispersion from given force constants (8 atoms): 2 s on 4 vCPUs (AMD EPYC).", "Together these used 3.0 vCPU-hours."]}}